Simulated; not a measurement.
{"formula": "K2MoH7", "space_group": "C2/c", "property": "refractive index and optical absorption", "method": {"name": "r²SCAN by independent particles, moved to HSE06's gap, without excitons, local fields, phonons or spin–orbit coupling", "program": "dft", "known_error": "We have no test on magnets, and in our tests on 54 other crystals with direct gaps over 1.2 eV, it missed the refractive index measured below the gap by 3% on average."}, "notes": ["In a magnet one shift for all transitions is crude, and those within an ion's own shell, which colour many such crystals, are missing.", "The onsets share the error of HSE06's gap. In our one test on a magnet of a 4d or 5d metal HSE06's gap was about 2 eV wider than the measured one, and in 44 magnetic insulators of 3d metals it missed by 0.7 eV on average.", "Coordinates of k are in the reciprocal axes of the conventional cell.", "The remaining notes are on the crystal's structure and ground state.", "r²SCAN can choose the wrong magnetic order, or give one to a crystal that really has none."], "caution": "The crystal's structure or ground state is in some doubt; see the notes after the results.", "values": {"refractive_index_at_long_wavelengths": 1.99, "electronic_permittivity": 3.98, "refractive_index_at_589_nm": 2.07, "refractive_index_at_589_nm_by_polarisation": {"along b": 1.96, "perpendicular to the bc plane": 1.96, "along c": 2.28}, "birefringence_at_long_wavelengths": 0.229, "birefringence_at_589_nm": 0.316, "abbe_number": null, "onset_of_direct_absorption_at_1_per_μm_eV": 3.51, "onset_above_band_gap_eV": 1.75, "onset_of_direct_absorption_at_10_per_μm_eV": 3.59, "direct_absorption_at_589_nm_per_μm": 0, "efficiency_of_an_ideal_solar_cell_0.5_μm_thick_by_direct_absorption_percent": 0.6}, "structure": {"cell": {"a": 12.434, "b": 6.228, "c": 6.661, "beta": 121.55}, "sites": [["K", "8f", 0.1699, 0.022, 0.1459], ["Mo", "4e", 0, 0.4844, 0.25], ["H", "4e", 0, 0.2005, 0.25], ["H", "8f", 0.0614, 0.4004, 0.0513], ["H", "8f", 0.1027, 0.2967, 0.8012], ["H", "8f", 0.1537, 0.3807, 0.4282]], "relaxed_in": "r²SCAN", "starting_structure": "a calculated one from the Alexandria database"}, "ground_state": {"method": "r²SCAN", "program": "dft", "energy_above_hull_meV_per_atom": 4, "magnetic_order": "ferromagnetic", "kind_of_order_is_decided_in_this_method": false}, "notes_on_the_results": {"notes": ["Every transition is moved up by 0.86 eV, which makes the least direct gap 3.29 eV, as in HSE06. The band gap in HSE06 is 1.76 eV, and without a phonon or the flip of a spin nothing is absorbed between the two.", "The transition across r²SCAN's least direct gap, at a point near k = (0, 0.34, 0), is forbidden or nearly so: its Kane energy 2|p|²/m is under 0.01 eV. The first transition at that point whose mean Kane energy is 1 eV or more lies 1.15 eV higher.", "Some polarisation reaches 1 per μm at 3.50 eV, and at 3.70 eV all of them do, a spread of 0.21 eV. The first polarisation lies along c and the last along b, 90° apart.", "Up to 10 eV, the mean ε₂, smoothed by 0.1 eV, has 5 peaks, of which the lowest in energy and the most prominent are 2.8 at 3.8 eV, 2.0 at 5.2 eV, 4.8 at 6.1 eV and 6.2 at 8.2 eV.", "The mean index rises by 0.0687 from 656 to 486 nm, for an Abbe number of 15.6, which doesn't count, since with the flip of a spin the crystal could absorb some of that light across its band gap.", "Sunlight (AM1.5G) offers 20.8 mA/cm² above the band gap of 1.76 eV, of which a film 500 nm thick on a mirror, with no reflection at its front, absorbs 0.5 by direct transitions. With only the radiative loss of a perfect absorber with that gap, a film's efficiency would be 0.6%.", "The remaining notes are on the crystal's structure and ground state.", "The magnetic order is undecided, since the lowest states are too close to rank with confidence.", "Without a U, the gap in r²SCAN of a compound with moments on an open d shell can be several times too narrow."]}, "run_times": {"this_property": ["HSE06 single point with band energies (20 atoms, 32 k-points, bands at 6 k-points, spin-polarised): 16 s on 16 vCPUs (AMD EPYC).", "r²SCAN single point with independent-particle optics (20 atoms, 6×6×6 k-mesh, 102 bands, k·p interpolation between the k-points, spin-polarised): 22 s on 16 vCPUs (AMD EPYC).", "r²SCAN single point with independent-particle optics (20 atoms, 6×6×6 k-mesh, 1 k-point for the optics, 38 empty bands, spin-polarised): 27 s on 16 vCPUs (Intel Xeon).", "Together these used 17 vCPU-minutes."]}}